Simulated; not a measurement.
{"formula": "CuMgInTe3", "space_group": "Cm", "property": "point defect", "of": {"defect": "In on Mg's site"}, "method": {"name": "HSE06 supercell at one k-point, with the atoms held where r²SCAN+rVV10 left them after a search in PBEsol, and corrected for its size", "program": "VASP 6.6.1, with our DFT code for the band gap and the permittivities, and pydefect 0.10.1 for the correction"}, "notes": ["Charges from +1 to −3 were calculated, in a supercell of 48 atoms whose images lie 10.9 Å apart. There, at one mean-value k-point, away from Γ, VASP relaxed 20 defect structures with PBEsol, and then, with r²SCAN+rVV10, the best at each charge that the defect held. A relaxation stops, often at its first step in the second functional, once it is predicted to gain under 4 meV more in the first or 8 meV in the second, and that gain is counted. One that runs out of steps may have up to 50 meV left. The size correction (after Kumagai and Oba) uses a static permittivity of 10.5 to 11.0 by axis.", "Only the nearest neighbours are listed, so longer bonds may be left out.", "A shallow level's depth isn't the hybrid's own, since the model takes its mass and permittivity from the study in r²SCAN.", "The remaining notes are on the crystal's structure and ground state.", "r²SCAN+rVV10 puts Cu's and Ag's filled d levels too high, so such a compound's gap is typically 0.6 to 1.1 eV too narrow, and can close.", "With spin–orbit coupling a gap in r²SCAN+rVV10 is usually too narrow, so it needn't be nearer the real one than the gap without."], "caution": "Some of these results are doubtful; see the notes after them.", "values": {"host_band_gap_eV": 1.42, "stable_charges": [1, 0], "transition_levels": [{"charges": "+1/0", "above_valence_band_eV": 1.4, "below_conduction_band_eV": 0.02, "kind": "shallow donor"}]}, "structure": {"cell": {"a": 14.748, "b": 4.443, "c": 6.277, "beta": 115.18}, "sites": [["Cu", "2a", 0, 0, 0], ["Mg", "2a", 0.3384, 0, 0.3245], ["In", "2a", 0.6631, 0, 0.6373], ["Te", "2a", 0.1572, 0, 0.9131], ["Te", "2a", 0.4985, 0, 0.2042], ["Te", "2a", 0.8448, 0, 0.5957]], "relaxed_in": "r²SCAN+rVV10", "starting_structure": "a calculated one, made by putting other elements into a structure from the Materials Project or the Crystallography Open Database and relaxing it with the learned potential PET-OMat"}, "ground_state": {"method": "r²SCAN+rVV10", "program": "our DFT code", "energy_above_hull_meV_per_atom": 27, "magnetic_order": "none"}, "notes_on_the_results": {"notes": ["VASP then ran HSE06 on three of the defect's structures and on the perfect cell, with the atoms held. Those are the states that were stable in r²SCAN or might become so, and the hybrid hasn't tested any other charge. The valence-band top is the perfect cell's highest level, moved by r²SCAN's step from its k-point to the true top, and the gap of 1.4 eV is HSE06's by our DFT code. These values leave out spin–orbit coupling, which narrows the ground state's gap by 0.12 eV.", "As the Fermi level rises through the gap, the defect's charge goes from +1 to 0. (+1/0) is shallow: no deeper state of its electron was found, and a hydrogen-like model with a calculated band mass of 0.14 free-electron masses binds it by roughly 0.017 eV. No negative state was found to be stable in the gap (though the crossing (+1/−1) lies only 0.16 eV inside the conduction band).", "Counting from the valence-band top, the study from r²SCAN+rVV10's energies, in the same gap, has (+1/0) shallow, about 0.017 eV from the conduction-band bottom by a hydrogen-like model.", "At a charge of +1, it has 4 Te at 2.80 to 2.85 Å, where Mg had 4 Te at 2.77 to 2.82 Å.", "At a charge of −3 at least one starting structure didn't settle, or rearranged the whole cell, and is left out."], "on_the_method": {"known_error": "This sort of defect wasn't checked systematically, but donors' levels deeper than 0.1 eV were 0.3 eV from measured ones on average, and anion vacancies' 0.5 eV."}}, "run_times": {"this_property": ["Our DFT code, r²SCAN single point, 2 runs (6 atoms): 12 s (48 k-points) and 22 s (192 k-points) on 4 vCPUs (AMD EPYC).", "Our DFT code, r²SCAN single point with band energies, 2 runs (6 atoms, 135 k-points): 18 s (bands at 22 k-points) and 35 s (bands at 164 k-points) on 4 vCPUs (AMD EPYC).", "Our DFT code, HSE06 single point with band energies (6 atoms, 72 k-points, bands at 3 k-points): 80 s on 16 vCPUs (AMD EPYC).", "Our DFT code, r²SCAN single point with band energies (6 atoms, 135 k-points, bands at 4 k-points): 12 s on 4 vCPUs (Intel Xeon 6975P-C).", "Our DFT code, r²SCAN DFPT Γ-point phonons, permittivity and Born charges with their ground state (6 atoms, 135 k-points, further k-points of its own for the field's response): 4.6 min on 4 vCPUs (Intel Xeon 6975P-C).", "pydefect, finite-size charge corrections, 31 runs: 1 to 5 s each on 4 vCPUs, summing to 76 s.", "Its runs, timed or not, include those on the perfect crystal, and the semilocal search for the defect's structures."]}}